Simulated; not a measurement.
{"material": "amorphous Hf₇₇Si₉Zr₉Ta₅ oxide", "nominal_atomic_percent": {"Hf": 25.45, "O": 66.94, "Si": 2.98, "Ta": 1.65, "Zr": 2.98}, "how_its_cells_were_made": "The learned potential PET-MAD-S 1.6 cooled 6 melts of about 101 atoms (starting temperature 4200 to 4500 K) at 92 to 99 K/ps, with its pressure corrected to DFT's, to 45% of their starting temperature, and then to 300 K in a few ps. VASP, in r²SCAN+rVV10 without spin, then relaxed each glass's atoms and volume at 0 K. Springs kept the hot anions from pairing. So fast a quench leaves more disorder than a real glass has, and the composition may really crystallise or unmix.", "cell": "Number 5 of 6. One cell's values scatter about the glass's.", "atoms_in_the_cell": {"Hf": 26, "O": 66, "Si": 3, "Zr": 4}, "structure": {"method": "A learned potential's quench, last relaxed in r²SCAN+rVV10 by our DFT code.", "cubic_cell_side_angstrom": 10.627, "positions_angstrom": {"Hf": [[7.97, 1.03, 5.36], [9.02, 9.05, 0.87], [4.75, 2.19, 5.4], [5.55, 9.14, 1.12], [4.3, 5.8, 9.69], [1.08, 4.19, 4.58], [7.07, 6.35, 1.93], [9.25, 4.57, 7.28], [4.19, 5.85, 4.81], [3.51, 0.87, 2.7], [9.68, 3.88, 1.37], [2.89, 2.98, 8.51], [3.32, 9.35, 5.55], [0.59, 1.57, 6.58], [7.01, 4.31, 4.41], [10.6, 6.64, 10.12], [5.91, 10.04, 7.58], [7.25, 1.45, 2.19], [6.98, 3.94, 10.14], [1.18, 1.05, 10.4], [1.56, 9.12, 1.95], [8.54, 8.52, 7.96], [1.91, 6.38, 7.48], [0.3, 9.18, 5.58], [6.9, 8.6, 4.64], [4.92, 1.51, 10.46]], "O": [[3.88, 9.74, 7.58], [5.43, 5.31, 3.19], [9.29, 8.22, 4.72], [8.13, 6.41, 7.22], [1.65, 10.56, 6.45], [3.46, 2.31, 1.15], [5.8, 6.54, 5.95], [1.77, 7.95, 6.24], [9.11, 7.88, 9.72], [3.79, 7.02, 8.11], [0.33, 2.68, 0.43], [7.71, 6.37, 4.23], [0.11, 3.37, 3.02], [1.01, 2.07, 8.53], [2.54, 4.86, 3.15], [7.14, 7.92, 0.64], [6.4, 8.04, 8.03], [6.08, 5.42, 8.56], [9.96, 0.15, 10.19], [10.41, 5.8, 4.34], [3.64, 9.54, 2.04], [7.25, 10.4, 3.88], [6.6, 1.94, 9.4], [2.02, 9.78, 10.57], [9.2, 1.44, 7.23], [5.82, 5.35, 0.58], [7.75, 9.68, 6.31], [4.1, 2.75, 3.52], [0.6, 5.4, 1.11], [8.53, 3.56, 8.76], [8.84, 1.73, 3.36], [1.63, 9.65, 4.01], [2.58, 4.91, 8.8], [10.17, 9.99, 2.32], [2.51, 5.25, 5.8], [1.37, 2.13, 4.72], [5.11, 10.13, 9.87], [5.39, 9.24, 5.73], [7.69, 10.2, 8.78], [8.36, 2.47, 0.59], [3.93, 0.45, 4.63], [8.61, 5.25, 0.18], [6.03, 2.9, 1.19], [1.63, 0.77, 1.92], [0.27, 3.73, 6.42], [6.59, 2.28, 4.15], [3.27, 2.47, 6.72], [10.62, 5.86, 8.14], [4.62, 3.56, 9.66], [1.63, 7.45, 9.29], [3.19, 5.33, 0.81], [0.23, 8.12, 0.77], [3.74, 7.66, 4.56], [5.29, 4.12, 5.55], [7.52, 10.42, 1.09], [3.17, 1.27, 9.51], [6.09, 8.03, 2.86], [8.26, 3.71, 5.77], [9.0, 7.22, 2.31], [2.07, 7.26, 2.35], [6.19, 1.19, 6.53], [10.27, 9.05, 7.41], [10.02, 0.41, 5.14], [4.39, 7.71, 10.6], [7.96, 4.42, 2.58], [5.33, 0.6, 1.75]], "Si": [[2.02, 5.77, 1.86], [6.47, 6.53, 7.42], [9.26, 6.83, 3.88]], "Zr": [[3.27, 8.84, 9.31], [8.6, 1.34, 9.2], [4.39, 3.96, 1.87], [0.12, 1.17, 3.31]]}}, "density": {"method": "The volume that VASP's r²SCAN+rVV10 gave after the learned potential's quench.", "known_error": "It was 4% from the measured density (root mean square) in 45 oxide glasses and dense films.", "g_per_cm3": 8.5}, "thermal_conductivity": {"method": "Calculated by the harmonic theory of Allen and Feldman, in r²SCAN+rVV10 without spin, by our plane-wave PAW DFT code. That relaxed the cell's atoms again at its volume, to 0.003 eV/Å, and found its force constants by perturbation theory, at 500 eV and Γ. They were interpolated to 4×4×4 wavevectors, with the long-ranged forces of the Born charges. A mode's diffusivity sums its couplings to the others by the heat flux, and we gave that sum's delta function a Gaussian's standard deviation of 1.2 meV, which is four spacings of the lower half of the modes. The modes have Bose–Einstein statistics, and the structure is frozen at every temperature. Anharmonicity, the long free paths of sound waves, any electrons' heat and a film's interfaces are left out.", "known_error": "It usually reads low, and it failed its check on films. For about 55 bulk oxide glasses at room temperature, it gave a median 0.8 of the measured value, and 0.65 to 1.1 for eight in ten. About a quarter of those were measured as diffusivities, which we multiplied by our own heat capacities. For 19 oxide and nitride films the median was 0.8 too, but that range was 0.5 to 1.6, and it predicted the changes between one laboratory's films no better than assuming none. In–Zn and In–Ga–Zn oxides read 0.45 to 0.75, and no oxide of Hf or Zr could be checked. Other temperatures are nearly unchecked, and the cold values can be much lower still, as Si₃N₄'s was at 100 K.", "cautions": ["Some of these results are doubtful; see the notes after them."], "at_300_k_w_per_m_k": 0.838, "along_x_y_and_z_at_300_k_w_per_m_k": [0.832, 0.822, 0.859], "by_temperature_w_per_m_k": {"100 K": 0.41, "150 K": 0.567, "200 K": 0.687, "250 K": 0.775, "300 K": 0.838, "400 K": 0.916, "500 K": 0.96, "600 K": 0.987}, "notes_on_the_results": {"cautions": ["In this cell, some interpolated modes away from Γ are imaginary, and are left out."]}}, "dielectric_response": {"method": "Perturbation theory in r²SCAN+rVV10 by our DFT code, on a shifted 2×2×2 mesh, with the ions' part from the harmonic modes at Γ. One soft mode can dominate that part in a cell.", "known_error": "These weren't themselves checked against measurements. In 356 oxide cells both constants were a median 2% above those of a method in VASP, whose static constant erred by about 25% against measured oxides. That one was 1.6 to 1.8 times too high for five of nine films with much La or Zr, and only 0.4 to 0.6 of the four highest measured constants, those of Nb₂O₅, SrTa₂O₆, LaLuO₃ and a bismuth borate.", "electronic_dielectric_constant": 4.31, "static_dielectric_constant": 25.3, "mean_born_charges_e": {"Hf": 5.03, "O": -2.45, "Si": 3.54, "Zr": 5.08}}, "run_times": ["r²SCAN+rVV10 relaxation, perturbation theory with a field and Allen–Feldman sums in our DFT code (99 atoms): 650 s on 16 vCPUs (AMD EPYC)."]}